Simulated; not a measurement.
{"formula": "CaPbGeCl6", "space_group": "P4_2nm", "property": "Bader charges", "method": {"name": "r²SCAN+rVV10, with Bader's analysis of the density", "program": "our DFT code", "known_error": "In our tests on over 100 crystals, our DFT code's and VASP's mean charges of an element differed by 0.01 e in the median, and by about 0.3 e at most, in perchlorates, where our DFT code's match a calculation with all the electrons."}, "notes": ["A Bader charge is not an oxidation state: in a salt it's usually smaller, and in an alloy it also counts how the atoms share the space.", "Our own script averages the atoms' charges, and gives any maximum of the density on a bond between two like atoms of a non-metal or metalloid to those atoms.", "The values leave out spin–orbit coupling.", "The remaining notes are on the crystal's structure and ground state.", "Without spin–orbit coupling, the gap in r²SCAN+rVV10 of a halide of Tl or Pb is typically about 10% too narrow.", "With spin–orbit coupling a gap in r²SCAN+rVV10 is usually too narrow, so it needn't be nearer the real one than the gap without."], "values": {"mean_charges_e": {"Ca": 1.6, "Pb": 1.36, "Ge": 1.23, "Cl": -0.7}, "mean_basin_volumes_Å3": {"Ca": 13.3, "Pb": 24.2, "Ge": 16.5, "Cl": 34.2}}, "structure": {"cell": {"a": 6.45, "c": 12.49}, "sites": [["Ca", "2a", 0, 0, 0], ["Pb", "2a", 0, 0, 0.333], ["Ge", "2a", 0, 0, 0.6671], ["Cl", "4c", 0.1863, 0.1863, 0.828], ["Cl", "4c", 0.2024, 0.2024, 0.5096], ["Cl", "4c", 0.2072, 0.2072, 0.1591]], "relaxed_in": "r²SCAN+rVV10", "starting_structure": "a calculated one from the Alexandria database"}, "ground_state": {"method": "r²SCAN+rVV10", "program": "our DFT code", "energy_above_hull_meV_per_atom": 71, "magnetic_order": "none"}, "run_times": {"this_property": ["Our DFT code, r²SCAN+rVV10 single point with Bader charges (18 atoms, 72 k-points): 57 s on 4 vCPUs (Intel Xeon)."]}}